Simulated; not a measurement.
{"formula": "Ta2MoSi2", "space_group": "P4/mbm", "property": "electric field gradients and quadrupole couplings", "method": {"name": "r²SCAN", "program": "dft", "known_error": "In our tests on 74 crystals, 83 quadrupole couplings of various elements lay typically 10% from the measured ones, and within 25% four times in five, though small ones can be far off."}, "notes": ["The gradients are for atoms at rest. Vzz is the tensor's principal value of largest size. A coupling is the size of eQVzz/h, for the isotope's tabulated quadrupole moment Q (Stone, IAEA, INDC(NDS)-0833, 2021).", "Spin–orbit coupling is left out, which can move the gradients at and beside Ta. In our tests it moved some heavy elements' by next to nothing, and Bi's in Bi₂Se₃ by over half."], "caution": "Some of these results are doubtful; see the notes after them.", "structure": {"cell": {"a": 6.549, "c": 3.539}, "sites": [["Ta", "4g", 0.169, 0.669, 0], ["Mo", "2b", 0, 0, 0.5], ["Si", "4h", 0.3698, 0.8698, 0.5]], "relaxed_in": "r²SCAN", "starting_structure": "a calculated one from the Alexandria database"}, "values": {"sites": {"Ta": {"Vzz_1e21_V_per_m2": -2.58, "asymmetry": 0.73, "isotope": "181Ta", "quadrupole_coupling_size_MHz": 198, "highest_NQR_line_MHz": 40.0}, "Mo": {"Vzz_1e21_V_per_m2": 3.96, "asymmetry": 0.0, "Vzz_axis": "along c", "isotope": "95Mo", "quadrupole_coupling_size_MHz": 2.11, "highest_NQR_line_MHz": 0.633}, "Si": {"Vzz_1e21_V_per_m2": 1.86, "asymmetry": 0.32}}}, "ground_state": {"method": "r²SCAN", "program": "dft", "energy_above_hull_meV_per_atom": 74, "magnetic_order": "none"}, "notes_on_the_results": {"notes": ["By Löwdin's projections, Mo's d orbitals hold 5.42 electrons, and dxy + dx²−y² − (dxz + dyz)/2 − dz² is +0.10, with z along the axis of Vzz. These counts move charge from anions to cations, so they compare only between sites with like neighbours, and to about 0.03 electron. A positive imbalance makes Vzz more positive, but uneven p orbitals, which aren't counted, often outweigh it.", "At Ta and Si, a coarser mesh of k-points may change the gradient by up to a quarter, or by 0.04 × 10²¹ V/m² where it is small."]}, "run_times": {"this_property": ["r²SCAN single point with electric field gradients (10 atoms, 2,600 k-points): 12 s on 16 vCPUs (Intel Xeon).", "r²SCAN single point with electric field gradients (10 atoms, 1,176 k-points): 18 s on 4 vCPUs (AMD EPYC).", "r²SCAN single point (10 atoms, 576 k-points): 16 s on 4 vCPUs (AMD EPYC).", "Together these used 5.5 vCPU-minutes."]}}